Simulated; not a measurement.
{"formula": "Ba3Bi2ScO9", "space_group": "P-3m1", "property": "orbital make-up of the electronic states", "method": {"name": "r²SCAN, with Löwdin's projections of the states", "program": "our DFT code", "known_error": "In our tests on 61 crystals, our DFT code and VASP agreed within 0.05 eV on a centre and 1 point on a share nine times in ten, but another choice of orbitals often changes a share by 10 to 60% of itself, and typically moves a centre by 0.1 eV, or by 0.3 for an early metal's d and 0.7 for a metal's p."}, "notes": ["Our DFT code projects the states on free atoms' orbitals, made orthogonal by Löwdin's method, and our own script averages over energy, so counts and shares are approximate.", "A shell's centre is the mean energy of the middle 80% of its filled states, over all its element's atoms, and its marks are the means around their 10% and 90% points. Its count includes its share of the bonds, so a formally empty shell has one too.", "What a shell has below the lowest energy that is counted, as in the 2s bands of N, O and F, is left out, so its count can be short.", "Energies are from the Fermi level, and states are counted down to −12 eV, or −17 for Ba 5p and Bi 6s. A shell may have gaps between its marks, so its centre is a mean and needn't be a level. Weight in a distant band can pull a mark far out, and the centre too.", "Densities of states are of both spins, and are converged to about 5%, except beside narrow peaks and in dips. Those at the Fermi level are averaged over about 0.1 eV, so beside a steep edge they take in its tail.", "The rest of the states lies in shells that aren't named, such as most elements' outer s, or in no orbital, as between the atoms. Most metals' empty p shells aren't projected on, so their neighbours' counts and shares take in part of that weight.", "The empty d shell of Ba is projected on for the shares, and not for the counts.", "The d shells of Ba and Sc are wide enough to take in part of the neighbours' states, so their weight in the filled states and at the Fermi level can be too high.", "These states are calculated without spin–orbit coupling, which would split Ba 5p and Bi 6p."], "caution": "The crystal's structure or ground state is in some doubt; see the notes after the results.", "structure": {"cell": {"a": 6.011, "c": 7.378}, "sites": [["Ba", "1a", 0, 0, 0], ["Ba", "2d", "1/3", "2/3", 0.3366], ["Bi", "2d", "1/3", "2/3", 0.824], ["Sc", "1b", 0, 0, 0.5], ["O", "3e", 0.5, 0, 0], ["O", "6i", 0.165, 0.835, 0.6639]], "relaxed_in": "r²SCAN", "starting_structure": "a calculated one from the Alexandria database"}, "values": {"filled_shells": {"Ba 5p": {"electrons_per_atom": 5.9, "centre_eV": -12.32, "lower_mark_eV": -12.5, "upper_mark_eV": -11.9}, "Bi 6s": {"electrons_per_atom": 1.1, "centre_eV": -9.67, "lower_mark_eV": -11.3, "upper_mark_eV": -2.7}, "Bi 6p": {"electrons_per_atom": 1.1, "centre_eV": -5.35, "lower_mark_eV": -6.3, "upper_mark_eV": -3.5}, "Sc 3d": {"electrons_per_atom": 1.2, "centre_eV": -3.77, "lower_mark_eV": -5.5, "upper_mark_eV": -2.7}, "O 2p": {"electrons_per_atom": 5.1, "centre_eV": -3.2, "lower_mark_eV": -5.5, "upper_mark_eV": -2.1}}, "states_at_the_fermi_level_per_eV_per_atom": 0.14, "mean_states_per_eV_per_atom_in_ranges_from_the_fermi_level": {"−1.5 to 0 eV": 0.044, "−0.3 to 0 eV": 0.11, "0 to 0.3 eV": 0.12, "0 to 1.5 eV": 0.088}, "shares_at_the_fermi_level_percent": {"O 2p": 55, "Bi 6s": 27, "Sc 3d": 7, "Bi 6p": 4, "the rest": 7}, "states_at_the_fermi_level_per_eV_per_atom_of_its_element": {"Ba 5d": 0.001, "Bi 6s": 0.28, "Bi 6p": 0.037, "Sc 3d": 0.14, "O 2p": 0.13}}, "ground_state": {"method": "r²SCAN", "program": "our DFT code", "energy_above_hull_meV_per_atom": 25, "magnetic_order": "none"}, "notes_on_the_results": {"notes": ["Within 1.5 eV of the Fermi level the density of states, per eV and atom and averaged over about 0.1 eV, is highest (0.14) at the Fermi level. It stays above half of that from −0.33 to +0.53 eV. Within 1.5 eV of the Fermi level it is lowest (0.005) at the lower end of that range.", "The remaining notes are on the crystal's structure and ground state.", "By the formula's charges, its Bi has a partly filled s shell, so in the real crystal those ions may split into two valences and open a gap. In our tests BaBiO₃, SrBiO₃ and BiO₂ were metals with one Bi site, but had gaps in lower forms with two."]}, "run_times": {"this_property": ["Our DFT code, r²SCAN single point with density of states, 2 runs (15 atoms, 245 k-points, 1,521-point k-mesh for the density of states): 18 to 23 s each on 16 vCPUs (AMD EPYC).", "Of these, the runs added for the analysis of the shells (methods run: r²SCAN) used 6.1 vCPU-minutes.", "Of these, the runs added for the analysis of the Fermi level (methods run: r²SCAN) used 4.8 vCPU-minutes.", "A calculation may also rest on runs that weren't added for it."]}}